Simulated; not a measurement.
{"formula": "SrSnTeO6", "space_group": "P312", "property": "elastic stiffness", "method": {"name": "r²SCAN, from the stresses under strains of about 1% with the atoms relaxed, at 0 K", "program": "dft", "known_error": "In our tests of r²SCAN on semiconductors and insulators without moments, the bulk modulus was typically 6% from the measured one (167 crystals), and the shear modulus 4%, mostly too high (57)."}, "notes": ["The constants are the independent ones, in Voigt's notation, with x along a and y in the plane of a and b.", "The first three moduli are a polycrystal's, as Hill's means of Reuss's and Voigt's bounds, and they give the sound speeds and the Debye temperature. The hydrostatic bulk modulus is a single crystal's, in the limit of zero pressure. The minimum conductivity is Cahill's estimate of what vibrations alone would carry in the same solid fully disordered, at high temperature, and isn't the crystal's.", "An elastically stable crystal can still have unstable vibrations.", "The values leave out spin–orbit coupling.", "The remaining notes are on the crystal's structure and ground state.", "The gap in r²SCAN is typically 20 to 30% too narrow, by our tests."], "values": {"bulk_modulus_GPa": 99.2, "shear_modulus_GPa": 48.0, "young_modulus_GPa": 124, "poisson_ratio": 0.29, "elastically_stable": true, "elastic_constants_GPa": {"C11": 229, "C12": 109, "C13": 52.9, "C33": 104, "C44": 41.3, "C15": -14.8}, "density_g_per_cm3": 5.43, "hydrostatic_bulk_modulus_GPa": 88.4, "bulk_modulus_bounds_GPa": [88.4, 110], "shear_modulus_bounds_GPa": [44.5, 51.5], "universal_anisotropy_index": 1.0, "bulk_over_shear_modulus": 2.07, "young_moduli_along_x_y_z_GPa": [157, 157, 87.3], "linear_compressibilities_along_x_y_z_per_TPa": [1.73, 1.73, 7.86], "longitudinal_sound_speed_km_per_s": 5.48, "transverse_sound_speed_km_per_s": 2.97, "mean_sound_speed_km_per_s": 3.32, "debye_temperature_K": 404, "minimum_lattice_thermal_conductivity_W_per_m_K": 1.1}, "structure": {"cell": {"a": 5.319, "c": 5.368}, "sites": [["Sr", "1a", 0, 0, 0], ["Sn", "1d", "1/3", "2/3", 0.5], ["Te", "1f", "2/3", "1/3", 0.5], ["O", "6l", 0.3847, 0.0186, 0.705]], "relaxed_in": "r²SCAN", "starting_structure": "a calculated one, made by putting other elements into a structure from the Materials Project or the Crystallography Open Database and relaxing it with the learned potential PET-OMat"}, "ground_state": {"method": "r²SCAN", "program": "dft", "energy_above_hull_meV_per_atom": 0, "magnetic_order": "none"}, "run_times": {"this_property": ["r²SCAN relaxation in a fixed cell for the elastic constants, 5 runs (9 atoms, 150 k-points): from 10 s (1 step) to 26 s (5 steps) on 4 vCPUs, summing to 1.7 min."]}}